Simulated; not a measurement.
{"property": "binding energies and charge levels of a defect pair", "host": "germanium", "formula": "Ge", "space_group": "Fd-3m", "defect": "N on a site of Ge next to an interstitial O", "symbol": "N_Ge–O_i", "method": "The defects' values and the gaps are calculated by DFT, and not measured. The main ones are the hybrid HSE06's, with r²SCAN's beside them where those were obtained. The program is the DFT code, a plane-wave PAW code, at 420 eV, with one mean-value k-point in each supercell. In every functional the cell is held at r²SCAN's lattice, and the host's sites and the distances between them are r²SCAN's. At each charge r²SCAN relaxed many starts in the small cell (sites, bonds made or broken, spins and random moves), and the best of those in the main cell. HSE06 then relaxed the best few at the charges that might be stable, with further starts where a carrier might settle on one atom. In the main cell the lowest states' energies add r²SCAN's change from that k-point to a 2×2×2 mesh. Charged cells have Kumagai and Oba's correction (Phys. Rev. B 89, 195205), by our own code, with the static permittivity. Band edges are the perfect crystal's in the same functional, a hybrid's from a coarse mesh plus r²SCAN's change to a fine one, and they aren't shifted to the measured gap. As a check of the size, r²SCAN's lowest structures were relaxed again in the large cell. There is no spin–orbit coupling, dispersion term or vibrational energy. Each run's spin is collinear and fixed. Open shells with no net spin were tried only on dangling bonds in a covalent crystal, or where some moments had turned over by themselves. Holes on separate anions were mostly tried only with parallel spins, so their net spin is undecided.", "known_error": "Against 60 measured levels of pairs, most of them in Si and none a deep one in an oxide, this method's HSE06 missed by 0.09 eV on average and by at most 0.42, so close levels or spins may be in the wrong order, and 14 of the 60 came out metastable or at or beyond a band's edge. Against 18 measured binding energies HSE06 missed by 0.21 eV on average and by at most 0.74, nearly always binding too strongly. Other functionals' values weren't checked against measurements. Levels in wide-gap oxides and nitrides are probably less sure, since they move with the share of exact exchange. The large cell moved about 95% of r²SCAN's levels and bindings by 0.09 eV or less, though it tends to move a layered host's further. Searching 61 defects again, with three times the random moves, found a lower state in HSE06 for 5 of them, by 0.2 to 0.5 eV, and at 7 of 183 stable charges.", "definitions": "The two parts are nearest neighbours of their kinds of site, and an interstitial lies beside its partner or on an atom beside it. A binding energy is the separate parts' energy less the pair's, so it's positive where they attract. At a fixed charge the parts share it in the cheapest way that their counted states allow, which may leave a hole (h⁺) or an electron (e⁻) to the crystal. At a given Fermi level each has its own stable charge, and electrons come and go at that level. A neutral defect is the lowest of its neutral state and its charged ones with their carriers given to the crystal, at the band's edge or self-trapped. Each charge has the lowest sites, shape and spin that were found for it, so a level may join states on unlike sites. Levels are thermodynamic. Stable charges, structures and unlabelled values are HSE06's. A level at or just beyond an edge is of a localised state, and may lie inside the real gap, above all where HSE06's is too narrow. Another functional's values are for the same charges, from its own valence band, and may lie outside its own gap. They're left out where no such state was obtained in it, or its lowest isn't counted. A state isn't counted if a carrier has over 30% of its weight spread on the far half of the atoms, so shallow, hydrogen-like levels are missing, and such a donor or acceptor shows as charged across the gap. Nor is one in which the host breaks down at an extreme charge, by joining its anions with more holes than the parts bring or by further atoms leaving their sites, though most that have a milder charge's shape do count, as do most pairs with v_O at +2. Such states weren't searched in full. A state's energy is its cell's less the perfect cell's, with its electrons exchanged at the valence band's top and no reservoir for its atoms. Its nearest atoms are in Å from its middle. An atom's moment is the spin in its share of the cell, which can be a neighbour's dangling bond's. A small v is a vacancy.", "notes_with_values_in_HSE06_unless_they_name_another_method": [], "band_gap_eV": {"HSE06": 0.75, "r2SCAN": 0.35}, "binding_energies": {"at_fixed_charge": [{"reaction": "N_Ge(+1) + O_i(0) → N_Ge–O_i(+1)", "binding_eV": {"HSE06": 0.74, "r2SCAN": 0.73, "r2SCAN_in_the_large_cell": 0.72}}, {"reaction": "N_Ge(0) + O_i(0) → N_Ge–O_i(0)", "binding_eV": {"HSE06": 0.82, "r2SCAN": 0.78, "r2SCAN_in_the_large_cell": 0.81}}, {"reaction": "N_Ge(-1) + O_i(0) → N_Ge–O_i(-1)", "binding_eV": {"HSE06": 0.84, "r2SCAN": 0.84, "r2SCAN_in_the_large_cell": 0.82}}], "by_fermi_level_in_HSE06": [{"fermi_level": "the valence band's top", "reaction": "N_Ge(+1) + O_i(0) → N_Ge–O_i(+1)", "binding_eV": {"HSE06": 0.74}}, {"fermi_level": "mid-gap", "reaction": "N_Ge(0) + O_i(0) + e⁻ → N_Ge–O_i(-1)", "binding_eV": {"HSE06": 0.84}}, {"fermi_level": "the conduction band's bottom", "reaction": "N_Ge(-1) + O_i(0) → N_Ge–O_i(-1)", "binding_eV": {"HSE06": 0.84}}], "between_neutral_defects_in_HSE06": {"binding_eV": {"HSE06": 0.82}, "with_their_carriers_in_the_crystal": []}}, "stable_charges_in_HSE06": [1, 0, -1], "charge_transition_levels": [{"transition": "(+1/0)", "above_valence_band_eV": {"HSE06": 0.22, "r2SCAN": 0.01, "r2SCAN_in_the_large_cell": 0.04}, "below_conduction_band_in_HSE06_eV": 0.53}, {"transition": "(0/-1)", "above_valence_band_eV": {"HSE06": 0.35, "r2SCAN": 0.19, "r2SCAN_in_the_large_cell": 0.2}, "below_conduction_band_in_HSE06_eV": 0.39}], "parts_alone": {"N_Ge": {"stable_charges_in_HSE06": [1, 0, -1], "charge_transition_levels": [{"transition": "(+1/0)", "above_valence_band_eV": {"HSE06": 0.31, "r2SCAN": 0.06, "r2SCAN_in_the_large_cell": 0.13}, "below_conduction_band_in_HSE06_eV": 0.44}, {"transition": "(0/-1)", "above_valence_band_eV": {"HSE06": 0.38, "r2SCAN": 0.24, "r2SCAN_in_the_large_cell": 0.22}, "below_conduction_band_in_HSE06_eV": 0.37}]}, "O_i": {"stable_charges_in_HSE06": [0], "charge_transition_levels": []}}, "states": [{"method": "HSE06, with r²SCAN's change to the finer mesh in its energy", "charge": 1, "stable_for_fermi_levels_eV": [0.0, 0.22], "net_spin_μB": 0, "structure": "One O lies between the sites, with 2 Ge at 1.74 to 1.80 Å. One N lies on a 4-fold site of Ge, with 4 Ge at 2.03 to 2.16 Å. Those two atoms are 2.70 Å apart. Of the host's other atoms, these have drawn apart: Ge–Ge from 2.46 to 3.34 Å.", "energy_eV": {"HSE06": 3348.015}, "of_which_Kumagai_Oba_correction_eV": 0.042, "nearest_atoms": ["O -0.96 -0.95 -0.01", "N 0.96 0.95 0.01", "Ge -0.15 -0.16 1.31", "Ge -2.20 -2.20 -0.35", "Ge 2.14 2.14 1.18", "Ge 2.06 -0.38 -1.27", "Ge -0.38 2.06 -1.27", "Ge -3.57 -0.64 -1.59", "Ge -0.64 -3.57 -1.59", "Ge -1.95 0.76 -2.80", "Ge 0.76 -1.95 -2.80"], "next_state_found": {"method": "HSE06", "higher_by_eV": {"HSE06": 0.57}, "net_spin_μB": 0, "structure": "One Ge lies between the sites, with 1 O at 1.79 Å, 1 N at 1.87 Å and 5 Ge at 2.55 to 3.27 Å. One N lies 0.84 Å from a 4-fold site of Ge, with 3 Ge at 1.87 to 1.93 Å. One O lies between the sites, with 2 Ge at 1.79 to 1.81 Å. A 4-fold site of Ge is empty, 1.46 Å from the Ge, 2.66 Å from the N and 1.11 Å from the O."}}, {"method": "HSE06, with r²SCAN's change to the finer mesh in its energy", "charge": 0, "stable_for_fermi_levels_eV": [0.22, 0.35], "net_spin_μB": 1, "structure": "One O lies between the sites, with 2 Ge at 1.75 to 1.79 Å. One N lies 0.64 Å from a 4-fold site of Ge, with 3 Ge at 1.91 to 1.97 Å. Those two atoms are 2.73 Å apart. Of the host's other atoms, these have drawn apart: Ge–Ge from 2.46 to 3.33 Å. Its largest moments, in μB, are 0.48 on Ge.", "energy_eV": {"HSE06": 3348.238}, "of_which_Kumagai_Oba_correction_eV": 0, "nearest_atoms": ["O -0.80 -1.10 -0.16", "N 0.80 1.10 0.16", "Ge -0.09 -0.25 1.19", "Ge -2.01 -2.36 -0.51", "Ge 2.17 2.04 1.11", "Ge -0.26 1.91 -1.28", "Ge -3.41 -0.82 -1.74", "Ge 2.36 -0.82 -1.66", "Ge -0.47 -3.76 -1.76", "Ge -1.75 0.58 -2.90", "Ge 1.05 -2.07 2.54"], "next_state_found": {"method": "HSE06, with r²SCAN's change to the finer mesh in its energy", "higher_by_eV": {"HSE06": 0.16}, "net_spin_μB": 1, "structure": "One O lies between the sites, with 2 Ge at 1.75 to 1.79 Å. One N lies on a 4-fold site of Ge, with 4 Ge at 2.00 to 2.22 Å. Those two atoms are 2.70 Å apart. Of the host's other atoms, these have drawn apart: Ge–Ge from 2.46 to 3.35 Å. Its largest moments, in μB, are 0.12 on Ge and 0.10 on Ge."}}, {"method": "HSE06, with r²SCAN's change to the finer mesh in its energy", "charge": -1, "stable_for_fermi_levels_eV": [0.35, 0.75], "net_spin_μB": 0, "structure": "One O lies between the sites, with 2 Ge at 1.75 to 1.79 Å. One N lies 0.95 Å from a 4-fold site of Ge, with 3 Ge at 1.89 to 1.94 Å. Those two atoms are 2.76 Å apart. Of the host's other atoms, these have drawn apart: Ge–Ge from 2.46 to 3.33 Å.", "energy_eV": {"HSE06": 3348.593}, "of_which_Kumagai_Oba_correction_eV": 0.092, "nearest_atoms": ["O -0.76 -1.13 -0.24", "N 0.76 1.13 0.24", "Ge 0.02 -0.36 1.13", "Ge -1.85 -2.50 -0.62", "Ge 2.30 1.91 1.03", "Ge -0.13 1.77 -1.36", "Ge -3.26 -0.98 -1.87", "Ge 2.35 -0.79 -1.60", "Ge -0.27 -3.86 -1.88", "Ge 1.10 3.38 2.57", "Ge -1.58 0.42 -3.00", "Ge -1.71 3.31 -0.28", "Ge -1.72 0.57 2.57"], "next_state_found": {"method": "HSE06, with r²SCAN's change to the finer mesh in its energy", "higher_by_eV": {"HSE06": 0.22}, "net_spin_μB": 0, "structure": "One O lies between the sites, with 2 Ge at 1.79 to 1.80 Å. One N lies 0.86 Å from a 4-fold site of Ge, with 3 Ge at 1.91 to 1.98 Å. Those two atoms are 3.01 Å apart. Of the host's other atoms, these have drawn together: Ge–Ge from 4.01 to 2.63 Å. Of the host's other atoms, these have drawn apart: Ge–Ge from 2.46 to 3.32 Å."}}, {"method": "HSE06, with r²SCAN's change to the finer mesh in its energy", "charge": -3, "stable_for_fermi_levels_eV": null, "net_spin_μB": 0, "structure": "One Ge lies between the sites, with 1 N at 2.02 Å, 1 O at 2.49 Å and 5 Ge at 2.55 to 3.02 Å. One O lies between the sites, with 2 Ge at 1.80 to 1.82 Å. One N lies between the sites, with 3 Ge at 1.81 to 2.02 Å. A 4-fold site of Ge is empty, 1.21 Å from the Ge, 3.25 Å from the O and 3.10 Å from the N. A 4-fold site of Ge is empty, 1.51 Å from the Ge, 1.28 Å from the O and 2.18 Å from the N. The two empty sites are 2.46 Å apart.", "energy_eV": {"HSE06": 3350.993}, "of_which_Kumagai_Oba_correction_eV": 0.649}], "search": {"charges_tried": [-3, -2, -1, 0, 1, 2, 3], "r2SCAN_relaxations_in_the_small_cell": 447, "r2SCAN_relaxations_in_the_main_cell": 40, "HSE06_relaxations": 12}, "host_crystal": {"lattice": "relaxed in r²SCAN", "primitive_cell_Å": ["0.0000 2.8377 -2.8377", "-2.8373 -2.8377 0.0000", "0.0000 2.8377 2.8377"], "atoms_Å": ["Ge -2.1280 0.7094 -2.1283", "Ge -0.7093 2.1283 2.1283"], "static_permittivity_in_r2SCAN_xx_yy_zz": [17.6, 17.6, 17.6], "supercells": {"small": {"atoms": 64, "nearest_image_Å": 11.3}, "main": {"atoms": 216, "nearest_image_Å": 17.0, "matrix": [[3, 6, 3], [3, 0, 3], [3, 0, -3]], "k_point": [0.23, -0.23, -0.25]}, "large": {"atoms": 440, "nearest_image_Å": 23.7}}}, "run_times": ["search of many r²SCAN relaxations, four at a time, in the small cell, 12 runs (64 to 65 atoms): 1,366 to 2,409 s each on 16 vCPUs (AMD EPYC).", "r²SCAN relaxation, in the main cell: 79 s on 32 vCPUs (AMD EPYC).", "r²SCAN relaxation, in the main cell, 40 runs: 7 to 20 s each on one H100.", "HSE06 band edges, in the primitive cell (2 atoms): 10 s on 32 vCPUs (AMD EPYC).", "r²SCAN band edges, in the primitive cell, 2 runs (2 atoms): 6 to 20 s each on 32 vCPUs (AMD EPYC).", "HSE06 relaxation, in the main cell, 13 runs: 16 to 61 s each on one H100.", "r²SCAN single point, in the main cell on 2×2×2 k-points: 239 s on 32 vCPUs (AMD EPYC).", "r²SCAN single point, in the main cell on 2×2×2 k-points, 16 runs: 11 to 20 s each on one H100.", "r²SCAN single point, in the main cell, 8 runs: 5 to 8 s each on one H100.", "r²SCAN relaxation, in the large cell, 4 runs: 14 to 38 s each on one H100."]}